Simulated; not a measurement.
{"formula": "TlNb2PS10", "space_group": "Pc", "property": "Bader charges", "method": {"name": "r²SCAN+rVV10, with Bader's analysis of the density", "program": "our DFT code", "known_error": "In our tests on over 100 crystals, our DFT code's and VASP's mean charges of an element differed by 0.01 e in the median, and by about 0.3 e at most, in perchlorates, where our DFT code's match a calculation with all the electrons."}, "notes": ["Sites are numbered by element in the order of the structure's list, and are given only where an element's atoms differ by 0.05 e or more.", "A Bader charge is not an oxidation state: in a salt it's usually smaller, and in an alloy it also counts how the atoms share the space.", "Our own script averages the atoms' charges, and gives any maximum of the density on a bond between two like atoms of a non-metal or metalloid to those atoms.", "The values leave out spin–orbit coupling.", "The remaining notes are on the crystal's structure and ground state.", "The gap in r²SCAN+rVV10 is typically 20 to 30% too narrow, by our tests."], "caution": "The crystal's structure or ground state is in some doubt; see the notes after the results.", "values": {"mean_charges_e": {"Tl": 0.69, "Nb": 1.72, "P": 1.69, "S": -0.58}, "charges_of_unlike_sites_e": {"S1": -0.38, "S2": -0.37, "S3": -0.48, "S4": -0.43, "S5": -0.78, "S6": -0.8, "S7": -0.43, "S8": -0.81, "S9": -0.41, "S10": -0.91}, "mean_basin_volumes_Å3": {"Tl": 32.5, "Nb": 12.1, "P": 9.5, "S": 25.3}}, "structure": {"cell": {"a": 6.944, "b": 7.347, "c": 13.055, "beta": 106.53}, "sites": [["Tl", "2a", 0, 0.0095, 0], ["Nb", "2a", 0.4167, 0.4352, 0.2424], ["Nb", "2a", 0.4248, 0.4442, 0.9528], ["P", "2a", 0.5773, 0.094, 0.122], ["S", "2a", 0.1552, 0.3632, 0.3316], ["S", "2a", 0.1549, 0.3722, 0.7881], ["S", "2a", 0.1594, 0.45, 0.0582], ["S", "2a", 0.3532, 0.3329, 0.5889], ["S", "2a", 0.373, 0.0908, 0.2097], ["S", "2a", 0.4356, 0.0876, 0.9605], ["S", "2a", 0.6792, 0.3493, 0.4142], ["S", "2a", 0.685, 0.3602, 0.1388], ["S", "2a", 0.6968, 0.3896, 0.8635], ["S", "2a", 0.7867, 0.0939, 0.672]], "relaxed_in": "r²SCAN+rVV10", "starting_structure": "a calculated one from the Materials Project"}, "ground_state": {"method": "r²SCAN+rVV10", "program": "our DFT code", "energy_above_hull_meV_per_atom": 0, "magnetic_order": "none"}, "notes_on_the_results": {"notes": ["The remaining notes are on the crystal's structure and ground state.", "The crystal's strongest bonds, judged by their lengths, formed layers before its relaxation, and now form a three-dimensional network."]}, "run_times": {"this_property": ["Our DFT code, r²SCAN+rVV10 single point with Bader charges (28 atoms, 75 k-points): 46 s on 16 vCPUs (AMD EPYC)."]}}